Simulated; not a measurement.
{"formula": "NaSi", "space_group": "C2/c", "property": "Bader charges", "method": {"name": "r²SCAN, with Bader's analysis of the density", "program": "our DFT code", "known_error": "In our tests on over 100 crystals, our DFT code's and VASP's mean charges of an element differed by 0.01 e in the median, and by about 0.3 e at most, in perchlorates, where our DFT code's match a calculation with all the electrons."}, "notes": ["A Bader charge is not an oxidation state: in a salt it's usually smaller, and in an alloy it also counts how the atoms share the space.", "Our own script averages the atoms' charges, and gives any maximum of the density on a bond between two like atoms of a non-metal or metalloid to those atoms.", "The remaining notes are on the crystal's structure and ground state.", "The gap in r²SCAN is typically 20 to 30% too narrow, by our tests."], "caution": "The crystal's structure or ground state is in some doubt; see the notes after the results.", "structure": {"cell": {"a": 12.094, "b": 6.429, "c": 11.061, "beta": 118.25}, "sites": [["Na", "8f", 0.1455, 0.1643, 0.1439], ["Na", "8f", 0.1348, 0.4093, 0.4563], ["Si", "8f", 0.0644, 0.3027, 0.6912], ["Si", "8f", 0.0951, 0.0444, 0.8583]], "relaxed_in": "r²SCAN", "starting_structure": "a calculated one from the Materials Project"}, "values": {"mean_charges_e": {"Na": 0.82, "Si": -0.82}, "mean_basin_volumes_Å3": {"Na": 10.7, "Si": 36.6}}, "ground_state": {"method": "r²SCAN", "program": "our DFT code", "energy_above_hull_meV_per_atom": 0, "magnetic_order": "none"}, "notes_on_the_results": {"notes": ["The remaining notes are on the crystal's structure and ground state.", "The crystal's relaxation moved far from the starting structure."]}, "run_times": {"this_property": ["Our DFT code, r²SCAN single point with Bader charges (16 atoms, 108 k-points): 8 s on 16 vCPUs (AMD EPYC)."]}}